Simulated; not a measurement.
{"formula": "Sc3Hf2Al3", "space_group": "Immm", "property": "electric field gradients and quadrupole couplings", "method": {"name": "r²SCAN", "program": "dft", "known_error": "In our tests on 74 crystals, 83 quadrupole couplings of various elements lay typically 10% from the measured ones, and within 25% four times in five, though small ones can be far off."}, "notes": ["The gradients are for atoms at rest. Vzz is the tensor's principal value of largest size. A coupling is the size of eQVzz/h, for the isotope's tabulated quadrupole moment Q (Stone, IAEA, INDC(NDS)-0833, 2021). A site's number counts its element's sites in the structure's order.", "Spin–orbit coupling is left out, which can move the gradients at and beside Hf. In our tests it moved some heavy elements' by next to nothing, and Bi's in Bi₂Se₃ by over half."], "caution": "Some of these results are doubtful; see the notes after them.", "structure": {"cell": {"a": 3.337, "b": 4.886, "c": 19.83}, "sites": [["Sc", "2a", 0, 0, 0], ["Sc", "4j", 0.5, 0, 0.3757], ["Hf", "4i", 0, 0, 0.2383], ["Al", "2c", 0.5, 0.5, 0], ["Al", "4j", 0.5, 0, 0.1202]], "relaxed_in": "r²SCAN", "starting_structure": "a calculated one from the Alexandria database"}, "values": {"sites": {"Sc1": {"Vzz_1e21_V_per_m2": -0.56, "asymmetry": 0.76, "isotope": "45Sc", "quadrupole_coupling_size_MHz": 2.97, "highest_NQR_line_MHz": 0.598}, "Sc2": {"Vzz_1e21_V_per_m2": -1.64, "asymmetry": 0.25, "isotope": "45Sc", "quadrupole_coupling_size_MHz": 8.71, "highest_NQR_line_MHz": 1.86}, "Hf": {"Vzz_1e21_V_per_m2": -13.9, "asymmetry": 0.28, "isotope": "177Hf", "quadrupole_coupling_size_MHz": 1132, "highest_NQR_line_MHz": 241}, "Al1": {"Vzz_1e21_V_per_m2": -0.18, "asymmetry": 0.76, "Vzz_axis": "along c", "isotope": "27Al", "quadrupole_coupling_size_MHz": 0.638, "highest_NQR_line_MHz": 0.175}, "Al2": {"Vzz_1e21_V_per_m2": -0.5, "asymmetry": 0.27, "Vzz_axis": "along c", "isotope": "27Al", "quadrupole_coupling_size_MHz": 1.78, "highest_NQR_line_MHz": 0.525}}}, "ground_state": {"method": "r²SCAN", "program": "dft", "energy_above_hull_meV_per_atom": 86, "magnetic_order": "none"}, "notes_on_the_results": {"notes": ["By Löwdin's projections, Al1's p orbital along the axis of Vzz holds 0.86 electrons, and the two across it 0.84 each on average; Al2's p orbital along the axis of Vzz holds 0.89 electrons, and the two across it 0.85 each on average. These counts move charge from anions to cations, so they compare only between sites with like neighbours, and to about 0.03 electron. In our tests an imbalance of under 0.2 electron followed the gradient poorly.", "At Sc1, Sc2 and Hf, a coarser mesh of k-points may change the gradient by up to a quarter, or by 0.04 × 10²¹ V/m² where it is small."]}, "run_times": {"this_property": ["r²SCAN single point with electric field gradients, 2 runs (8 atoms): 12 s (1,280 k-points) and 22 s (2,592 k-points) on 16 vCPUs.", "r²SCAN single point (8 atoms, 640 k-points): 27 s on 4 vCPUs (AMD EPYC).", "Together these used 11 vCPU-minutes."]}}